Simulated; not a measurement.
{"formula": "LaAuSn", "space_group": "P6_3mc", "property": "surface energy and work function", "of": {"face": "(1 0 -1 0)", "termination": "half a plane of La, with AuSn at 1.37 Å beneath it as cut"}, "method": {"name": "r²SCAN on a slab", "program": "dft"}, "notes": ["The cut leaves half of one plane on each side, and a face that ends in a whole plane can have very different values.", "The cut breaks 15.6 La–Au (3.20 to 3.64 Å), 15.6 La–Sn (3.29 to 3.53 Å), 5.2 Au–Sn (2.81 Å) and 5.2 La–La (4.04 Å) bonds per nm², for the two new faces together.", "The slab is bare and stoichiometric. A learned potential (PET-OMat) chose its cut and starting positions, from which r²SCAN relaxed it.", "The values leave out spin–orbit coupling."], "caution": "Some of these results are doubtful; see the notes after them.", "values": {"surface_energy_J_per_m2": null, "work_function_eV": null}, "structure": {"cell": {"a": 4.759, "c": 8.074}, "sites": [["La", "2a", 0, 0, 0], ["Au", "2b", "1/3", "2/3", 0.2037], ["Sn", "2b", "1/3", "2/3", 0.7754]], "relaxed_in": "r²SCAN", "starting_structure": "a calculated one from the Materials Project", "slab": {"atoms": 24, "thickness_A": 16.5, "surface_cell": {"a": 4.76, "b": 8.07, "gamma": 90.0}}}, "ground_state": {"method": "r²SCAN", "program": "dft", "energy_above_hull_meV_per_atom": 0, "magnetic_order": "none"}, "notes_on_the_results": {"notes": ["More than 3.5 Å below the face, neighbouring atoms move 0.5 Å against each other as the slab relaxes, so it may no longer be a piece of this crystal. So its figures are unreliable, and none is given as a value.", "The remaining notes are on the crystal's structure and ground state.", "The ground state's bands, in r²SCAN, touch or overlap only slightly, and that functional can close a real gap.", "Spin–orbit coupling takes the ground state's density of states at the Fermi level from 0.11 to 0.08 per eV per atom."], "on_the_method": {"known_error": "None applies, since it gives no value."}}, "run_times": {"this_property": ["The learned potential PET-OMat, first guess at the structure, which DFT may not use (6 atoms): 8 s on 4 vCPUs (AMD EPYC).", "The learned potential PET-OMat, screening and relaxations of candidate slabs, 3 runs (at most 112 atoms): from 26 s (1 face) to 3.2 min (12 faces) on 16 vCPUs (AMD EPYC), summing to 4.4 min.", "r²SCAN relaxation in a fixed cell, 6 runs (cell with vacuum): from 41 s (12 atoms, 64 k-points, 6 steps) to 15 min (60 atoms, 16 k-points, 6 steps) on 16 vCPUs (Intel Xeon), summing to 29 min.", "r²SCAN single point, 7 runs: from 33 s (12 atoms, 756 k-points) to 10 min (60 atoms, 30 k-points, cell with vacuum) on 16 vCPUs, summing to 17 min.", "r²SCAN single point, 4 runs: from 33 s (6 atoms, 1,296 k-points) to 4.3 min (6 atoms, 1,380 k-points) on 4 vCPUs (Intel Xeon), summing to 8.2 min.", "Together these used 14 vCPU-hours.", "These runs were for 6 cuts of its faces together."]}}